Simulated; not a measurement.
{"material": "amorphous Al₄₇Hf₂₇Y₂₀Sc₆ oxide", "family": "amorphous high-κ oxides", "design": {"base": "Al", "second": "Y", "second_percent": 20, "third": "Hf", "third_percent": 27, "fourth": "Sc", "fourth_percent": 6, "nitrogen": 0}, "nominal_atomic_percent": {"Al": 17.84, "Hf": 10.25, "O": 62.05, "Sc": 2.28, "Y": 7.59}, "method": "One cell of this glass, which learned potentials quenched from the melt and DFT then relaxed. One cell's values scatter about the glass's. Springs kept the hot anions from pairing. So fast a quench leaves more disorder than a real glass has, and the composition may really crystallise or unmix. VASP then calculated the cells in r²SCAN+rVV10 at one k-point, without spin. A cell counts as relaxed if no force is over 0.15 eV/Å. A learned potential proposes how the ions follow a strain or a field, and directions in which it slides are pinned. That can leave one cell's modulus a fifth too high. The moduli are Voigt's averages, an upper bound. Neighbours are counted within 1.32 times the cation's usual distance to its three nearest anions, and their means are over the cations. The mean bond length averages each kind of bond's median. The formation energy is from the elements' crystals and molecules, whose runs had their own cutoff and k-meshes, with no correction. The electrons' responses are plain r²SCAN's. The spectrum is of independent electrons on a finer mesh, with the empty bands raised by HSE06's shift. Tauc's line is fitted where α is 30,000 to 200,000 per cm, and no gap is given where it ends well below the cells' lowest transitions. The index is at 633 nm, from ε∞ in a finite field, with that spectrum's dispersion.", "check_against_measurements": {"summary": "Against measurements on dense films and bulk glasses of oxides and oxynitrides, this method's mean error, and its root-mean-square error in a change, were: density 1% low and 5% (45 cases); Young's modulus 18% low and 21% (29 cases); index 1% high and 3% (34 cases); dielectric constant κ 3% low and 37% (76 cases); Tauc gap 13% low and 23% (31 cases, and 1 with no value). Over amorphous materials of all sorts, they were 1% high and 2% for 50 bond lengths, and 1% high and 13% for 53 coordination numbers. No formation energy or thermal conductivity was compared.", "properties": {"density": {"bar": "met", "least_change_taken_as_resolved": "12%"}, "Young's modulus": {"bar": "missed, with an error in a change of 21% (23% among films), against a bar of 11% and 64% for predicting no change", "least_change_taken_as_resolved": "26%"}, "refractive index": {"bar": "missed, with an error in a change of 4.1% among films, against a bar of 3.5% and 19% for predicting no change", "least_change_taken_as_resolved": "7%"}, "dielectric constant κ": {"bar": "missed, with an error in a change of 37% (45% among films), against a bar of 15% and 90% for predicting no change", "least_change_taken_as_resolved": "57%"}, "Tauc gap": {"bar": "missed, with an error in a change of 23%, against a bar of 9% and 39% for predicting no change", "least_change_taken_as_resolved": "26%"}, "mean bond length": {"bar": "missed, with an error in a change of 2.7% among films, against a bar of 2% and 22% for predicting no change", "least_change_taken_as_resolved": "4%"}, "mean coordination number": {"bar": "missed, with an error in a change of 13% (15% among films), against a bar of 10% and 69% for predicting no change", "least_change_taken_as_resolved": "17%"}}}, "atoms_in_the_cell": {"Al": 18, "Hf": 11, "O": 64, "Sc": 2, "Y": 8}, "density_g_per_cm3": 5.7, "youngs_modulus_gpa": 137.381, "mean_coordination": 5.59, "mean_bond_length_angstrom": 2.044, "formation_energy_ev_per_atom": -3.552, "bulk_modulus_gpa": 126.347, "shear_modulus_gpa": 52.086, "failures": [], "structure_from_the_learned_potential": {"cubic_cell_side_angstrom": 10.779, "positions_angstrom": {"Al": [[8.142, 10.332, 1.153], [3.695, 10.135, 9.68], [9.283, 9.526, 9.634], [10.347, 6.451, 4.599], [1.639, 6.98, 2.602], [6.388, 5.223, 1.388], [4.72, 3.502, 5.426], [6.525, 9.008, 5.434], [3.365, 1.379, 3.201], [0.695, 3.196, 9.907], [3.323, 9.805, 2.127], [9.032, 1.713, 10.097], [0.372, 1.515, 5.27], [4.758, 8.28, 7.468], [6.334, 10.349, 9.354], [10.462, 4.22, 6.919], [6.943, 7.894, 2.655], [9.235, 5.896, 2.051]], "Hf": [[4.036, 0.59, 6.018], [10.427, 7.805, 7.442], [3.758, 2.376, 8.869], [5.083, 5.249, 9.133], [2.153, 9.053, 5.038], [3.197, 4.346, 1.061], [0.468, 6.154, 10.048], [2.589, 5.767, 6.921], [7.094, 0.564, 3.861], [1.123, 9.231, 0.271], [1.15, 0.419, 7.852]], "O": [[7.014, 0.563, 8.064], [8.076, 9.828, 5.177], [2.895, 7.149, 5.445], [8.832, 5.586, 4.367], [8.785, 3.99, 6.463], [2.127, 2.52, 2.715], [10.3, 0.977, 6.703], [0.983, 9.233, 6.719], [1.326, 6.686, 8.245], [7.74, 1.131, 0.369], [10.373, 2.574, 3.892], [1.6, 2.118, 8.873], [7.925, 4.708, 2.087], [9.806, 0.421, 9.113], [1.341, 4.519, 0.126], [9.912, 9.933, 0.666], [4.339, 0.563, 2.008], [5.65, 10.485, 5.048], [10.567, 8.213, 9.637], [3.067, 8.192, 2.997], [7.682, 1.67, 5.459], [5.01, 0.576, 10.065], [6.739, 5.083, 7.911], [10.758, 4.348, 8.728], [8.684, 7.566, 2.457], [3.128, 10.566, 4.039], [4.274, 2.101, 4.482], [0.812, 3.163, 6.045], [6.89, 9.631, 2.309], [3.362, 4.286, 8.173], [9.005, 9.137, 7.879], [3.863, 5.686, 10.648], [9.536, 5.816, 0.226], [3.305, 9.266, 0.423], [10.447, 2.291, 0.239], [8.868, 0.259, 2.75], [9.518, 7.671, 5.615], [1.581, 10.402, 1.837], [9.192, 6.303, 8.02], [1.221, 7.29, 0.892], [6.138, 4.495, 5.121], [0.703, 7.85, 3.939], [5.11, 4.044, 1.732], [4.214, 6.658, 7.796], [0.525, 5.64, 5.921], [3.803, 9.308, 6.361], [6.66, 5.54, 10.464], [3.366, 4.617, 5.294], [4.843, 2.397, 6.865], [7.615, 9.515, 10.302], [0.38, 10.756, 4.254], [1.843, 10.011, 9.375], [0.103, 5.71, 2.925], [6.79, 2.167, 2.866], [6.386, 8.075, 6.869], [3.398, 2.625, 0.07], [5.011, 9.164, 8.935], [3.45, 0.499, 8.065], [8.37, 3.068, 9.225], [2.018, 0.913, 6.035], [2.692, 5.519, 2.754], [6.358, 7.676, 4.334], [5.519, 3.238, 9.399], [5.802, 6.699, 2.107]], "Sc": [[8.325, 5.074, 9.4], [8.578, 0.078, 6.928]], "Y": [[4.423, 6.401, 3.924], [7.058, 2.832, 7.474], [1.363, 4.07, 4.092], [9.69, 9.24, 3.843], [5.668, 2.008, 0.872], [0.09, 1.211, 2.198], [7.66, 6.146, 6.215], [8.142, 3.546, 4.129]]}}, "structure_relaxed_by_dft": {"cubic_cell_side_angstrom": 10.758, "positions_angstrom": {"Al": [[8.132, 10.307, 1.157], [3.686, 10.109, 9.66], [9.28, 9.5, 9.618], [10.324, 6.443, 4.585], [1.641, 6.967, 2.6], [6.361, 5.216, 1.388], [4.711, 3.497, 5.415], [6.515, 8.983, 5.418], [3.381, 1.388, 3.18], [0.693, 3.197, 9.89], [3.331, 9.789, 2.128], [9.023, 1.705, 10.078], [0.371, 1.511, 5.268], [4.741, 8.262, 7.448], [6.325, 10.312, 9.343], [10.436, 4.216, 6.912], [6.921, 7.88, 2.639], [9.218, 5.884, 2.04]], "Hf": [[4.027, 0.593, 6.006], [10.411, 7.789, 7.42], [3.742, 2.374, 8.848], [5.062, 5.242, 9.117], [2.133, 9.064, 5.018], [3.176, 4.319, 1.082], [0.469, 6.146, 10.027], [2.575, 5.753, 6.902], [7.06, 0.57, 3.841], [1.134, 9.209, 0.275], [1.134, 0.406, 7.844]], "O": [[7.0, 0.553, 8.054], [8.057, 9.806, 5.149], [2.871, 7.134, 5.43], [8.817, 5.576, 4.343], [8.762, 3.986, 6.445], [2.149, 2.539, 2.691], [10.264, 0.976, 6.692], [0.976, 9.219, 6.713], [1.326, 6.678, 8.231], [7.734, 1.119, 0.366], [10.366, 2.558, 3.892], [1.593, 2.108, 8.865], [7.903, 4.701, 2.07], [9.829, 0.411, 9.114], [1.336, 4.51, 0.136], [9.901, 9.907, 0.683], [4.359, 0.559, 2.002], [5.637, 10.457, 5.053], [10.562, 8.202, 9.616], [3.049, 8.186, 3.001], [7.655, 1.665, 5.448], [5.007, 0.563, 10.044], [6.724, 5.072, 7.899], [10.744, 4.342, 8.71], [8.664, 7.557, 2.436], [3.135, 10.559, 4.023], [4.283, 2.094, 4.471], [0.811, 3.16, 6.043], [6.875, 9.619, 2.311], [3.346, 4.274, 8.153], [8.991, 9.126, 7.865], [3.839, 5.659, 10.631], [9.515, 5.811, 0.223], [3.299, 9.246, 0.426], [10.426, 2.296, 0.244], [8.851, 0.277, 2.749], [9.496, 7.667, 5.599], [1.586, 10.39, 1.838], [9.186, 6.287, 8.014], [1.22, 7.276, 0.896], [6.113, 4.512, 5.102], [0.697, 7.827, 3.932], [5.092, 4.036, 1.743], [4.202, 6.641, 7.772], [0.513, 5.635, 5.918], [3.778, 9.29, 6.352], [6.631, 5.536, 10.446], [3.353, 4.601, 5.282], [4.831, 2.4, 6.852], [7.611, 9.486, 10.288], [0.395, 10.716, 4.26], [1.848, 9.984, 9.353], [0.105, 5.7, 2.909], [6.778, 2.181, 2.846], [6.372, 8.06, 6.856], [3.397, 2.608, 0.073], [5.002, 9.134, 8.92], [3.444, 0.492, 8.049], [8.361, 3.058, 9.209], [2.007, 0.904, 6.02], [2.688, 5.512, 2.757], [6.355, 7.653, 4.322], [5.51, 3.23, 9.387], [5.774, 6.692, 2.1]], "Sc": [[8.3, 5.073, 9.386], [8.545, 0.07, 6.889]], "Y": [[4.42, 6.373, 3.937], [7.04, 2.832, 7.466], [1.355, 4.065, 4.088], [9.671, 9.222, 3.814], [5.67, 2.016, 0.845], [0.098, 1.215, 2.187], [7.647, 6.132, 6.199], [8.121, 3.536, 4.12]]}}, "run_times": ["melt and quench on the learned potential PET-MAD-S 1.6 (with VASP's single points, to correct its pressure), 6 runs (100 to 103 atoms): 7,371 to 8,116 s each on 4 vCPUs (AMD EPYC).", "r²SCAN+rVV10 relaxation in VASP, 6 runs (100 to 103 atoms): 302 to 1,085 s each on 16 vCPUs (AMD EPYC, Intel Xeon).", "r²SCAN response to a field in VASP, 4 runs (100 to 103 atoms): 1,606 to 1,889 s each on 16 vCPUs (AMD EPYC).", "r²SCAN+rVV10 force constants in VASP, 4 runs (100 to 103 atoms): 508 to 1,354 s each on 16 vCPUs (AMD EPYC).", "r²SCAN+rVV10 elastic constants in VASP, 6 runs (100 to 103 atoms): 938 to 1,410 s each on 16 vCPUs (AMD EPYC).", "HSE06 levels in VASP, 4 runs (100 to 103 atoms): 232 to 280 s each on 16 vCPUs (AMD EPYC).", "r²SCAN optical spectrum in VASP, 4 runs (100 to 103 atoms): 796 to 813 s each on 16 vCPUs (AMD EPYC)."]}